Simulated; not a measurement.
{"formula": "LiB3O5", "space_group": "Pna2_1", "property": "Seebeck coefficient against doping and temperature", "of": {"carriers": "holes"}, "method": {"name": "Boltzmann equation at a constant relaxation time, on HSE06's bands with spin–orbit coupling, as our own script fitted them to its levels and r²SCAN's", "program": "The DFT code and BoltzTraP2 26.3.1", "known_error": "In our only tests with gaps over 1 eV in r²SCAN, on three oxides and TiCoSb, whose gaps reach 2.2 eV, it fell short of all 14 measured coefficients, typically by a third. Our checks add no k-points between the lines that a note describes, so a value can occasionally be off by several times what they show, above all where many bands cross near an edge, as in a supercell."}, "notes": ["Each mass is that of one parabolic band with as many holes and the same conductivity or Seebeck coefficient.", "The values without an axis are for grains of all orientations side by side.", "While one sign of carrier conducts, the coefficient depends on how the relaxation time changes with energy, and not on its length. The second set of values has scattering in proportion to the density of states, which in doped crystals missed measurements by more, nearly always falling short, and sometimes had the wrong sign.", "Doping only moves the Fermi level in the static crystal's bands, which is crude at 10²¹ per cm³. Phonon drag and polarons are left out, and whether the crystal can be so doped or so heated isn't calculated.", "The remaining notes are on the crystal's structure and ground state.", "The gap in r²SCAN is typically 20 to 30% too narrow, by our tests."], "caution": "Some of these results are doubtful; see the notes after them.", "values": {"net_doping_per_cm3": [1e+18, 1e+19, 1e+20, 1e+21], "seebeck_coefficient_microvolt_per_K": {"300 K": [697, 499, 303, 124], "600 K": [769, 571, 373, 178], "900 K": [801, 602, 404, 205]}, "seebeck_coefficient_with_scattering_by_density_of_states_microvolt_per_K": {"300 K": [649, 450, 255, 83], "600 K": [729, 530, 333, 142], "900 K": [769, 570, 372, 176]}, "seebeck_coefficient_by_axis_microvolt_per_K": {"a": {"300 K": [689, 491, 295, 111], "600 K": [752, 554, 355, 158], "900 K": [787, 588, 390, 192]}, "b": {"300 K": [715, 517, 320, 137], "600 K": [782, 584, 385, 188], "900 K": [810, 611, 413, 213]}, "c": {"300 K": [698, 500, 304, 129], "600 K": [777, 579, 381, 187], "900 K": [806, 608, 410, 211]}}, "conductivity_over_relaxation_time_1e18_per_ohm_m_s": {"300 K": [0.0056, 0.056, 0.56, 5.0], "600 K": [0.0044, 0.044, 0.44, 4.0], "900 K": [0.0034, 0.034, 0.34, 3.2]}, "conductivity_over_relaxation_time_by_axis_1e18_per_ohm_m_s": {"a": {"300 K": [0.0066, 0.066, 0.65, 5.6], "600 K": [0.0046, 0.046, 0.46, 4.0], "900 K": [0.0033, 0.033, 0.33, 2.9]}, "b": {"300 K": [0.0025, 0.025, 0.26, 2.6], "600 K": [0.0023, 0.023, 0.23, 2.2], "900 K": [0.0019, 0.019, 0.18, 1.7]}, "c": {"300 K": [0.0078, 0.078, 0.77, 7.0], "600 K": [0.0064, 0.064, 0.63, 5.9], "900 K": [0.0051, 0.051, 0.51, 4.8]}}, "fermi_level_below_the_valence_band_top_eV": {"300 K": [-0.15, -0.09, -0.03, 0.06], "600 K": [-0.35, -0.23, -0.11, 0.02], "900 K": [-0.58, -0.4, -0.22, -0.03]}, "conductivity_mass_in_electron_masses": {"300 K": [5.0, 5.0, 5.1, 5.6], "600 K": [6.4, 6.4, 6.4, 7.0], "900 K": [8.2, 8.2, 8.2, 8.9]}, "seebeck_mass_in_electron_masses": {"300 K": [4.9, 4.9, 4.8, 4.7], "600 K": [4.2, 4.2, 4.2, 4.0], "900 K": [3.6, 3.6, 3.6, 3.4]}, "highest_power_factor_over_relaxation_time_1e10_W_per_m_K2_s": {"300 K": 8.1, "600 K": 13, "900 K": 13}, "doping_at_that_power_factor_per_cm3": {"300 K": 6e+20, "600 K": 1e+21, "900 K": 1e+21}, "seebeck_coefficient_at_that_power_factor_microvolt_per_K": {"300 K": 159, "600 K": 181, "900 K": 205}, "gap_of_these_bands_eV": 8.35}, "structure": {"cell": {"a": 8.383, "b": 7.346, "c": 5.188}, "sites": [["Li", "4a", 0.0826, 0.0685, 0], ["B", "4a", 0.0093, 0.6647, 0.1368], ["B", "4a", 0.1575, 0.7486, 0.7591], ["B", "4a", 0.195, 0.4422, 0.9407], ["O", "4a", 0.0589, 0.7986, 0.963], ["O", "4a", 0.0854, 0.5033, 0.1412], ["O", "4a", 0.1164, 0.2941, 0.7934], ["O", "4a", 0.1601, 0.8733, 0.5637], ["O", "4a", 0.2405, 0.5901, 0.7596]], "relaxed_in": "r²SCAN", "starting_structure": "a measured one from the Crystallography Open Database"}, "ground_state": {"method": "r²SCAN", "program": "dft", "energy_above_hull_meV_per_atom": 0, "magnetic_order": "none"}, "notes_on_the_results": {"notes": ["The bands are r²SCAN's, corrected by a fit to HSE06's own levels at 38 k-points. Near the edges the fit misses a point that is left out of it by about 4 meV, on average.", "The bands have a gap of 8.35 eV, against a gap of 7.17 eV in r²SCAN with spin–orbit coupling.", "Within 0.3 eV of their top, the valence bands have maxima at Γ (one valley) and at the zone-boundary point k = (0, 0.5, 0) (one valley, 0.07 eV lower). Here k is in the reciprocal axes of the conventional cell. Valleys with a barrier of under 15 meV between them count as one. Where two bands cross, the interpolation can make the crossing look like a valley.", "The sums count the calculated bands' states within 1.2 eV of the band edges, with BoltzTraP2's limit on the Fermi function's argument (fd._FD_XMAX) set to 60. For the second set, our script finds the mean squared velocity at each energy in bins of 0.005 meV, on up to eight randomly shifted k-meshes.", "BoltzTraP2 interpolated the bands from 349 k-points that symmetry leaves distinct, and misses further points near the edges by about 1 meV. The crystal's lattice planes lie up to 8.4 Å apart, so each k-point near a band edge was put on a line of 12 across the zone, at right angles to those planes. As a check, the sums were repeated with lines of half as many, and with a Fourier series that is smoother from one line to the next, each time with other random shifts. That changes the given tables of Seebeck coefficients and conductivities by 3% or less, with a coefficient's size taken as at least 86 μV/K and at most 500.", "The highest power factor is sought among the dopings of 10¹⁷ to 10²¹ per cm³ that give the coefficient the carriers' own sign, and leave the Fermi level within 0.5 eV of the gap. At 900 K it is still rising at one of those limits."]}, "run_times": {"this_property": ["r²SCAN+SOC single point with band energies, 6 runs (36 atoms, 45 k-points): from 16 s (bands at 4 k-points) to 1.8 min (bands at 46 k-points) on 16 vCPUs, summing to 5.2 min.", "Gaussian-process model of a hybrid's correction to the bands, 3 runs: 1 to 2 s each on 4 vCPUs (AMD EPYC), summing to 5 s.", "HSE06+SOC single point with band energies, 4 runs (36 atoms, 18 k-points, light settings): from 4.0 min to 5.7 min (both of those: bands at 6 k-points) on 32 vCPUs (Intel Xeon), summing to 20 min.", "r²SCAN+SOC single point with band energies, 3 runs (36 atoms, 45 k-points): from 3.1 min (bands at 84 k-points) to 12 min (bands at 85 k-points) on 16 vCPUs (Intel Xeon), summing to 19 min.", "BoltzTraP2, band interpolation and Boltzmann transport, 3 runs (36 atoms, 38 bands): from 43 s to 53 s (both of those: 349 irreducible k-points) on 4 vCPUs (AMD EPYC), summing to 2.4 min.", "BoltzTraP2, band interpolation and search for valleys (36 atoms, 38 bands, 102 irreducible k-points): 2 s on 4 vCPUs (AMD EPYC).", "Together these used 17 vCPU-hours."]}}